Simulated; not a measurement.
{"formula": "TiNbAu4", "space_group": "P4/mmm", "property": "orbital make-up of the electronic states", "method": {"name": "r²SCAN, with Löwdin's projections of the states", "program": "our DFT code", "known_error": "In our tests on 61 crystals, our DFT code and VASP agreed within 0.05 eV on a centre and 1 point on a share nine times in ten, but another choice of orbitals often changes a share by 10 to 60% of itself, and typically moves a centre by 0.1 eV, or by 0.3 for an early metal's d and 0.7 for a metal's p."}, "notes": ["Our DFT code projects the states on free atoms' orbitals, made orthogonal by Löwdin's method, and our own script averages over energy, so counts and shares are approximate.", "A shell's centre is the mean energy of the middle 80% of its filled states, over all its element's atoms, and its marks are the means around their 10% and 90% points. Its count includes its share of the bonds, so a formally empty shell has one too.", "Energies are from the Fermi level, and states are counted down to −12 eV, or −17 for Ti 3d and Nb 4d. A shell may have gaps between its marks, so its centre is a mean and needn't be a level. Weight in a distant band can pull a mark far out, and the centre too.", "Densities of states are of both spins, and are converged to about 5%, except beside narrow peaks and in dips. Those at the Fermi level are averaged over about 0.1 eV, so beside a steep edge they take in its tail.", "The rest of the states lies in shells that aren't named, such as most elements' outer s, or in no orbital, as between the atoms. Most metals' empty p shells aren't projected on, so their neighbours' counts and shares take in part of that weight.", "These states are calculated without spin–orbit coupling, which would split Au 5d.", "The remaining notes are on the crystal's structure and ground state.", "r²SCAN can give a metal moments that are too large, or that the real one lacks, and can choose the wrong order."], "caution": "The crystal's structure or ground state is in some doubt; see the notes after the results.", "structure": {"cell": {"a": 2.956, "c": 11.901}, "sites": [["Ti", "1a", 0, 0, 0], ["Nb", "1d", 0.5, 0.5, 0.5], ["Au", "2g", 0, 0, 0.3351], ["Au", "2h", 0.5, 0.5, 0.1563]], "relaxed_in": "r²SCAN", "starting_structure": "a calculated one from the Alexandria database"}, "values": {"filled_shells": {"Ti 3d": {"electrons_per_atom": 2.9, "centre_eV": -1.98, "lower_mark_eV": -5.6, "upper_mark_eV": -0.2}, "Nb 4d": {"electrons_per_atom": 4.3, "centre_eV": -2.35, "lower_mark_eV": -5.9, "upper_mark_eV": -0.3}, "Au 5d": {"electrons_per_atom": 9.6, "centre_eV": -4.9, "lower_mark_eV": -6.5, "upper_mark_eV": -3.1}}, "states_at_the_fermi_level_per_eV_per_atom": 0.68, "mean_states_per_eV_per_atom_in_ranges_from_the_fermi_level": {"−1.5 to 0 eV": 0.65, "−0.3 to 0 eV": 0.78, "0 to 0.3 eV": 0.62, "0 to 1.5 eV": 0.66}, "shares_at_the_fermi_level_percent": {"Nb 4d": 33, "Ti 3d": 30, "Au 5d": 13, "the rest": 23}, "states_at_the_fermi_level_per_eV_per_atom_of_its_element": {"Ti 3d": 1.24, "Nb 4d": 1.36, "Au 5d": 0.13}}, "ground_state": {"method": "r²SCAN", "program": "our DFT code", "energy_above_hull_meV_per_atom": 68, "magnetic_order": "ferromagnetic", "kind_of_order_is_decided_in_this_method": false}, "notes_on_the_results": {"notes": ["Within 1.5 eV of the Fermi level the density of states, per eV and atom and averaged over about 0.1 eV, is highest (0.83) at +1.15 eV. Within 1.5 eV of the Fermi level it is lowest (0.51) at +0.45 eV.", "The remaining notes are on the crystal's structure and ground state.", "The magnetic order is undecided, since the lowest states are too close to rank with confidence."]}, "run_times": {"this_property": ["Our DFT code, r²SCAN single point with density of states (6 atoms, 432 k-points, 2,904-point k-mesh for the density of states, spin-polarised): 18 s on 16 vCPUs (AMD EPYC)."]}}